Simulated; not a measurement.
{"formula": "CClF3", "space_group": "Cmc2_1", "property": "band gap", "method": {"name": "HSE06, without phonons or spin–orbit coupling, but for the values that name the coupling", "program": "dft", "known_error": "In our tests on crystals of molecules or rare-gas atoms, HSE06's gap was 2 to 4.6 eV narrower than our G₀W₀'s and 3.8 narrower than one measured band gap, though 0.3 above one edge of absorption."}, "structure": {"cell": {"a": 7.024, "b": 9.472, "c": 4.571}, "sites": [["C", "4a", 0, 0.184, 0], ["Cl", "4a", 0, 0.3636, 0.0986], ["F", "4a", 0, 0.1705, 0.7107], ["F", "8b", 0.1535, 0.1201, 0.1064]], "relaxed_in": "r²SCAN+rVV10", "starting_structure": "a calculated one from the Materials Project"}, "values": {"band_gap_eV": 8.4, "gap_type": "direct", "valence_top_at": "Γ", "conduction_bottom_at": "Γ", "least_direct_gap_eV": 8.4, "band_gap_with_spin_orbit_eV": 8.4}, "ground_state": {"method": "r²SCAN+rVV10", "program": "dft", "energy_above_hull_meV_per_atom": 19, "band_gap_eV": 7.13, "magnetic_order": "none"}, "notes_on_the_results": {"notes": ["Spin–orbit coupling doesn't change the gap in r²SCAN on this structure, and so is taken not to change HSE06's."]}, "run_times": {"this_property": ["HSE06 single point with band energies (10 atoms, 36 k-points, bands at 6 k-points): 5 s on 16 vCPUs (AMD EPYC 9R45).", "r²SCAN single point, 2 runs (10 atoms): 5 s (75 k-points) and 8 s (240 k-points) on 4 vCPUs.", "r²SCAN single point with band energies, 2 runs (10 atoms, 75 k-points): 11 s (bands at 23 k-points) and 14 s (bands at 92 k-points) on 4 vCPUs (Intel Xeon).", "r²SCAN+SOC single point with band energies (10 atoms, 75 k-points, with a search for the band edges over many further k-points): 12 s on 16 vCPUs (AMD EPYC).", "Together these used 7.1 vCPU-minutes.", "Of these, the runs added for a study of the band edges with spin–orbit coupling (methods run: r²SCAN, r²SCAN+SOC) used 5.7 vCPU-minutes.", "A calculation may also rest on runs that weren't added for it."]}}